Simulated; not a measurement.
{"material": "amorphous Hf₀.₈Mg₀.₂O₁.₁N₀.₄₇ on Si", "family": "amorphous insulators on silicon, germanium and other cubic channels", "design": {"channel": "Si", "host": "Hf", "guest": "Mg", "share": 0.2, "nitrogen": 0.3}, "what": "one periodic stack of partly crystallised Hf₀.₈Mg₀.₂O₁.₁N₀.₄₇ and Si(001), with two interfaces", "formula": "Hf37Mg9N26O60Si88", "method": "A stack is periodic, with two abrupt interfaces on Si(001), and has no native oxide, interlayer, hydrogen or fixed charge. The insulator has just enough extra anions to take the electrons of the faces' cut bonds. The insulator was melted and quenched between the faces by the learned potential PET-MAD, with every mass set to 25 u, under restraints that keep the channel whole, its back bonds free of anions, the anions apart and the film unpolarised. Then r²SCAN relaxed it for up to about eight steps at one k-point, with the channel's inner planes held, and lined up the two sides by the potentials at their atoms. The insulator's edges are medians over 6 cells of the glass alone, which PET-MAD quenched and r²SCAN relaxed. They are from PBE0 with 1/ε∞ of exact exchange, in one snapshot of PET-MAD's zero-point and 300 K vibrations. The channel's edges are HSE06's at r²SCAN's lattice, with the valence edge raised as spin–orbit coupling raises r²SCAN's. The code is our DFT code, but for the channel's lattice and spin–orbit shift and the glass's ε∞, which are VASP's.", "check_against_measurements": {"summary": "This method failed its check, against internal photoemission from one group on 12 channels and photoemission from seven groups on silicon. Between channels, a change in the insulator's conduction edge over the channel's valence edge was 0.68 eV off (root mean square), where 0.5 was allowed and predicting no change gives 0.70. A change of insulator was 0.69 eV off for electrons, against 0.64, and 0.87 for holes, against 0.92. Without silica, both were about twice as far off as predicting no change. Against internal photoemission, the conduction edges of insulators other than silica lay 0.5 eV too low on silicon, on average, and 0.5 eV too high on germanium. Barriers for holes were 0.7 eV too high on average, and Al₂O₃'s and HfO₂'s on silicon 0.9 to 2.3 eV too high. Nine of the alloy channels weren't compared, SiGe among them. The channel's gap, which the barrier for electrons subtracts, is unchecked, as are the density, the permittivity and the bonds.", "properties": {}}, "caveats": ["The potential feels no long-range field, and it sets where the ions near the interface end up, and so the interface's dipole. Melting eight pairs again in r²SCAN moved their mean barriers by up to 0.7 eV, and the standard errors leave that out.", "A stack has a gap if r²SCAN gives it over 0.3 eV at its one k-point. The others are averaged in, and the mean is unsound if they are the majority.", "By our own rule, a cell is partly crystallised if its cations' strongest Bragg peak is over half a perfect crystal's. Glassy ones have 0.15 to 0.4 of it, and some lie between.", "The hybrid's gaps of these glasses can miss those of real films by about 2 eV either way. Silica's is 9.9 eV against a measured 8.9 (Afanas'ev and Stesmans, 2000)."], "against_photoemission": "This very pair wasn't compared. In the check's HfO₂ on Si, the insulator's conduction edge over the channel's valence edge is 0.65 eV below the median of 3 series of measurements (whose values span 0.1 eV), and the barrier for holes is 1.12 eV above the median of 6 series of measurements (whose values span 0.6 eV). In the check's Hf₀.₉Si₀.₁O₂ on Si, the insulator's conduction edge over the channel's valence edge is 0.25 eV below one group's measured value, and the barrier for holes is 0.63 eV above one group's measured value. Nitrogen moves the valence edge, and this design may miss by another amount.", "this_stack": {"electron_barrier_ev": 1.388, "hole_barrier_ev": 1.985, "r2scan_gap_at_one_k_point_ev": 0.041}, "mean_of_all_stacks": {"electron_barrier_ev": 1.216, "hole_barrier_ev": 2.153, "percent_with_a_gap": 80.0}, "partly_crystallised": true, "strongest_bragg_peak_of_the_cations": 0.543, "mean_atom_of_the_channel_faces": {"bonds_to_insulator_anions": 1.875, "bonds_to_insulator_cations": 0.125, "bonds_along_the_face": 0.125, "share_with_under_four_bonds": 0.0}, "largest_force_left_ev_angstrom": 0.173, "quench_ps": 13.8, "structure_from_learned_potential": {"lattice_angstrom": [[10.88, 0.0, 0.0], [0.0, 10.88, 0.0], [0.0, 0.0, 29.715]], "sites_fractional": [["Si", 0.021, 0.0167, 0.4708], ["Si", 0.2176, 0.2195, 0.4623], ["Si", 0.9763, 0.4906, 0.4608], ["Si", 0.2674, 0.7951, 0.4644], ["Si", 0.4813, 0.9986, 0.4604], ["Si", 0.7699, 0.2769, 0.4595], ["Si", 0.5161, 0.5412, 0.4558], ["Si", 0.7436, 0.7292, 0.4556], ["Si", 0.1219, 0.375, 0.4173], ["Si", 0.3669, 0.1284, 0.4133], ["Si", 0.1256, 0.8889, 0.4152], ["Si", 0.3665, 0.643, 0.4143], ["Si", 0.6221, 0.382, 0.4147], ["Si", 0.8803, 0.1247, 0.4187], ["Si", 0.6282, 0.8831, 0.4162], ["Si", 0.8753, 0.6209, 0.4086], ["Si", 0.9999, 0.2501, 0.3689], ["Si", 0.2499, 0.0017, 0.3659], ["Si", 0.0047, 0.7551, 0.3679], ["Si", 0.249, 0.5015, 0.3697], ["Si", 0.4984, 0.2524, 0.3684], ["Si", 0.7544, 0.004, 0.3692], ["Si", 0.5023, 0.7567, 0.3678], ["Si", 0.7473, 0.4978, 0.365], ["Si", 0.125, 0.125, 0.3204], ["Si", 0.375, 0.375, 0.3204], ["Si", 0.125, 0.625, 0.3204], ["Si", 0.375, 0.875, 0.3204], ["Si", 0.625, 0.125, 0.3204], ["Si", 0.875, 0.375, 0.3204], ["Si", 0.625, 0.625, 0.3204], ["Si", 0.875, 0.875, 0.3204], ["Si", 0.0, 0.0, 0.2746], ["Si", 0.25, 0.25, 0.2746], ["Si", 0.0, 0.5, 0.2746], ["Si", 0.25, 0.75, 0.2746], ["Si", 0.5, 0.0, 0.2746], ["Si", 0.75, 0.25, 0.2746], ["Si", 0.5, 0.5, 0.2746], ["Si", 0.75, 0.75, 0.2746], ["Si", 0.125, 0.375, 0.2288], ["Si", 0.375, 0.125, 0.2288], ["Si", 0.125, 0.875, 0.2288], ["Si", 0.375, 0.625, 0.2288], ["Si", 0.625, 0.375, 0.2288], ["Si", 0.875, 0.125, 0.2288], ["Si", 0.625, 0.875, 0.2288], ["Si", 0.875, 0.625, 0.2288], ["Si", 0.0, 0.25, 0.1831], ["Si", 0.25, 0.0, 0.1831], ["Si", 0.0, 0.75, 0.1831], ["Si", 0.25, 0.5, 0.1831], ["Si", 0.5, 0.25, 0.1831], ["Si", 0.75, 0.0, 0.1831], ["Si", 0.5, 0.75, 0.1831], ["Si", 0.75, 0.5, 0.1831], ["Si", 0.125, 0.125, 0.1373], ["Si", 0.375, 0.375, 0.1373], ["Si", 0.125, 0.625, 0.1373], ["Si", 0.375, 0.875, 0.1373], ["Si", 0.625, 0.125, 0.1373], ["Si", 0.875, 0.375, 0.1373], ["Si", 0.625, 0.625, 0.1373], ["Si", 0.875, 0.875, 0.1373], ["Si", 0.0077, 0.9968, 0.0911], ["Si", 0.2541, 0.2413, 0.0896], ["Si", 0.0065, 0.4957, 0.0917], ["Si", 0.2547, 0.7401, 0.0916], ["Si", 0.5038, 0.9975, 0.0906], ["Si", 0.7529, 0.2444, 0.091], ["Si", 0.505, 0.4975, 0.0902], ["Si", 0.748, 0.7464, 0.091], ["Si", 0.1291, 0.3685, 0.0453], ["Si", 0.3801, 0.113, 0.0414], ["Si", 0.1314, 0.8633, 0.046], ["Si", 0.3778, 0.6174, 0.043], ["Si", 0.628, 0.3673, 0.0446], ["Si", 0.8854, 0.1238, 0.0459], ["Si", 0.6217, 0.8681, 0.0436], ["Si", 0.8737, 0.615, 0.048], ["Si", 0.9851, 0.2712, 0.9961], ["Si", 0.293, 0.9408, 0.0003], ["Si", 0.9763, 0.7598, 0.0036], ["Si", 0.2766, 0.4634, 0.9973], ["Si", 0.4846, 0.2645, 0.996], ["Si", 0.7767, 0.976, 0.0034], ["Si", 0.461, 0.7772, 0.9966], ["Si", 0.7746, 0.4722, 0.9993], ["Hf", 0.4085, 0.0528, 0.8522], ["O", 0.3302, 0.6799, 0.68], ["Hf", 0.737, 0.3336, 0.8184], ["O", 0.7439, 0.4959, 0.8643], ["Hf", 0.879, 0.4476, 0.5534], ["O", 0.5446, 0.2215, 0.9469], ["O", 0.4909, 0.7322, 0.9444], ["O", 0.6301, 0.6351, 0.4745], ["N", 0.3149, 0.6107, 0.7664], ["O", 0.7188, 0.0333, 0.5751], ["O", 0.3931, 0.7439, 0.5665], ["Hf", 0.1518, 0.6823, 0.7279], ["O", 0.0813, 0.1176, 0.6153], ["Hf", 0.4151, 0.3062, 0.6321], ["N", 0.7687, 0.7317, 0.7928], ["O", 0.1785, 0.7587, 0.507], ["O", 0.7156, 0.5358, 0.5591], ["Mg", 0.6962, 0.5873, 0.7502], ["Hf", 0.9059, 0.8446, 0.7609], ["O", 0.0873, 0.3653, 0.7572], ["N", 0.8727, 0.8649, 0.9822], ["Hf", 0.8966, 0.6898, 0.6508], ["O", 0.0504, 0.3293, 0.6674], ["N", 0.7391, 0.813, 0.6594], ["Hf", 0.1434, 0.0945, 0.9126], ["N", 0.8319, 0.2818, 0.6953], ["Hf", 0.4122, 0.7932, 0.7518], ["O", 0.2072, 0.5297, 0.9555], ["O", 0.5381, 0.4657, 0.7945], ["O", 0.7145, 0.2385, 0.5073], ["N", 0.5312, 0.2206, 0.8573], ["N", 0.2295, 0.8481, 0.7596], ["O", 0.8097, 0.5728, 0.6953], ["N", 0.6327, 0.2329, 0.7681], ["O", 0.3657, 0.1111, 0.7865], ["N", 0.1363, 0.1002, 0.7204], ["N", 0.3831, 0.8888, 0.4842], ["O", 0.2886, 0.2727, 0.5064], ["O", 0.4574, 0.5288, 0.5075], ["Hf", 0.5659, 0.6441, 0.5493], ["O", 0.3294, 0.0554, 0.5755], ["N", 0.0254, 0.9345, 0.8054], ["O", 0.1501, 0.6277, 0.5968], ["O", 0.5204, 0.7028, 0.8505], ["Hf", 0.8991, 0.8328, 0.9126], ["O", 0.8796, 0.2138, 0.7981], ["N", 0.3179, 0.3799, 0.8403], ["N", 0.3745, 0.3595, 0.9741], ["O", 0.3557, 0.3425, 0.7414], ["Hf", 0.9301, 0.434, 0.7205], ["O", 0.6164, 0.8164, 0.5409], ["O", 0.2549, 0.3336, 0.588], ["O", 0.9675, 0.9342, 0.5129], ["Hf", 0.1853, 0.0255, 0.7782], ["O", 0.0073, 0.7996, 0.6929], ["N", 0.8794, 0.3761, 0.9765], ["N", 0.0271, 0.6813, 0.7785], ["O", 0.0552, 0.5651, 0.6854], ["Hf", 0.1075, 0.5899, 0.905], ["O", 0.5572, 0.6206, 0.6179], ["O", 0.2743, 0.9179, 0.8513], ["Mg", 0.6335, 0.2566, 0.6928], ["O", 0.0962, 0.1569, 0.8439], ["Hf", 0.0063, 0.738, 0.5293], ["Hf", 0.4625, 0.2893, 0.7941], ["Hf", 0.2756, 0.7396, 0.6187], ["Hf", 0.3935, 0.5501, 0.8292], ["O", 0.6715, 0.0696, 0.7052], ["O", 0.9189, 0.9951, 0.7219], ["N", 0.4628, 0.9094, 0.702], ["Hf", 0.1357, 0.7824, 0.8254], ["Mg", 0.6423, 0.4527, 0.6153], ["N", 0.9983, 0.7161, 0.8686], ["Hf", 0.1233, 0.4566, 0.6224], ["Mg", 0.4037, 0.8017, 0.8903], ["N", 0.2785, 0.4345, 0.6662], ["O", 0.798, 0.2228, 0.8771], ["O", 0.5137, 0.8996, 0.6172], ["Mg", 0.7925, 0.8913, 0.5445], ["O", 0.7691, 0.3047, 0.5965], ["O", 0.9232, 0.7768, 0.5878], ["N", 0.5412, 0.9609, 0.8835], ["Hf", 0.9178, 0.2326, 0.6313], ["Hf", 0.3825, 0.0115, 0.6501], ["O", 0.0155, 0.3265, 0.5775], ["N", 0.5153, 0.3494, 0.5765], ["Hf", 0.6252, 0.1998, 0.5645], ["Hf", 0.653, 0.1093, 0.9042], ["Hf", 0.8132, 0.1365, 0.7408], ["O", 0.6978, 0.5498, 0.9615], ["O", 0.2524, 0.6629, 0.8676], ["Hf", 0.4117, 0.3215, 0.9003], ["O", 0.7159, 0.0514, 0.9625], ["N", 0.0517, 0.2151, 0.9487], ["Hf", 0.0604, 0.9907, 0.6694], ["O", 0.3151, 0.1766, 0.667], ["O", 0.5296, 0.0617, 0.5101], ["Mg", 0.5421, 0.0362, 0.749], ["N", 0.9944, 0.5541, 0.5133], ["O", 0.0172, 0.7022, 0.9537], ["N", 0.5478, 0.1475, 0.6331], ["N", 0.1201, 0.1236, 0.4939], ["Hf", 0.5666, 0.7582, 0.6632], ["O", 0.5433, 0.6565, 0.7221], ["O", 0.234, 0.9674, 0.9509], ["O", 0.4821, 0.4932, 0.8927], ["Hf", 0.4561, 0.9206, 0.5484], ["Hf", 0.1857, 0.1699, 0.5612], ["Mg", 0.1279, 0.3406, 0.8244], ["N", 0.832, 0.4629, 0.7806], ["Hf", 0.6933, 0.0003, 0.6411], ["Hf", 0.1983, 0.2843, 0.7092], ["O", 0.8728, 0.3819, 0.4787], ["Hf", 0.4005, 0.5099, 0.711], ["O", 0.0047, 0.9789, 0.8971], ["O", 0.7845, 0.9694, 0.8773], ["O", 0.5153, 0.901, 0.7936], ["Hf", 0.8744, 0.6068, 0.8258], ["Mg", 0.9242, 0.3286, 0.9111], ["O", 0.8758, 0.0568, 0.6436], ["Hf", 0.9177, 0.0654, 0.8399], ["O", 0.0295, 0.4472, 0.8727], ["O", 0.3155, 0.1557, 0.8973], ["O", 0.9279, 0.5258, 0.6123], ["O", 0.5383, 0.4034, 0.6739], ["Hf", 0.6251, 0.6034, 0.9042], ["O", 0.7452, 0.743, 0.8879], ["O", 0.8295, 0.757, 0.4994], ["N", 0.2192, 0.9026, 0.6426], ["Hf", 0.6625, 0.8562, 0.8364], ["O", 0.7791, 0.9821, 0.7931], ["Mg", 0.3757, 0.394, 0.5372]]}, "structure_after_r2scan": {"lattice_angstrom": [[10.88, 0.0, 0.0], [0.0, 10.88, 0.0], [0.0, 0.0, 29.715]], "sites_fractional": [["Si", 0.019, 0.0156, 0.4691], ["Si", 0.2129, 0.223, 0.4609], ["Si", 0.9681, 0.4906, 0.4605], ["Si", 0.265, 0.7953, 0.4625], ["Si", 0.4769, 0.0007, 0.4607], ["Si", 0.7654, 0.2756, 0.4577], ["Si", 0.5151, 0.5411, 0.4548], ["Si", 0.7394, 0.7331, 0.4556], ["Si", 0.1181, 0.3786, 0.4166], ["Si", 0.3656, 0.1322, 0.413], ["Si", 0.1233, 0.8893, 0.4129], ["Si", 0.3648, 0.6432, 0.4133], ["Si", 0.6206, 0.3832, 0.413], ["Si", 0.8778, 0.1244, 0.4171], ["Si", 0.6253, 0.8871, 0.4162], ["Si", 0.8717, 0.6238, 0.4085], ["Si", 0.9998, 0.2498, 0.3686], ["Si", 0.2512, 0.0025, 0.3658], ["Si", 0.0035, 0.7541, 0.3674], ["Si", 0.2485, 0.5014, 0.3691], ["Si", 0.4981, 0.2522, 0.3676], ["Si", 0.753, 0.0033, 0.3684], ["Si", 0.5023, 0.7572, 0.368], ["Si", 0.7475, 0.4985, 0.3647], ["Si", 0.125, 0.125, 0.3204], ["Si", 0.375, 0.375, 0.3204], ["Si", 0.125, 0.625, 0.3204], ["Si", 0.375, 0.875, 0.3204], ["Si", 0.625, 0.125, 0.3204], ["Si", 0.875, 0.375, 0.3204], ["Si", 0.625, 0.625, 0.3204], ["Si", 0.875, 0.875, 0.3204], ["Si", 0.0, 0.0, 0.2746], ["Si", 0.25, 0.25, 0.2746], ["Si", 0.0, 0.5, 0.2746], ["Si", 0.25, 0.75, 0.2746], ["Si", 0.5, 0.0, 0.2746], ["Si", 0.75, 0.25, 0.2746], ["Si", 0.5, 0.5, 0.2746], ["Si", 0.75, 0.75, 0.2746], ["Si", 0.125, 0.375, 0.2288], ["Si", 0.375, 0.125, 0.2288], ["Si", 0.125, 0.875, 0.2288], ["Si", 0.375, 0.625, 0.2288], ["Si", 0.625, 0.375, 0.2288], ["Si", 0.875, 0.125, 0.2288], ["Si", 0.625, 0.875, 0.2288], ["Si", 0.875, 0.625, 0.2288], ["Si", 0.0, 0.25, 0.1831], ["Si", 0.25, 0.0, 0.1831], ["Si", 0.0, 0.75, 0.1831], ["Si", 0.25, 0.5, 0.1831], ["Si", 0.5, 0.25, 0.1831], ["Si", 0.75, 0.0, 0.1831], ["Si", 0.5, 0.75, 0.1831], ["Si", 0.75, 0.5, 0.1831], ["Si", 0.125, 0.125, 0.1373], ["Si", 0.375, 0.375, 0.1373], ["Si", 0.125, 0.625, 0.1373], ["Si", 0.375, 0.875, 0.1373], ["Si", 0.625, 0.125, 0.1373], ["Si", 0.875, 0.375, 0.1373], ["Si", 0.625, 0.625, 0.1373], ["Si", 0.875, 0.875, 0.1373], ["Si", 0.0084, 0.9967, 0.0908], ["Si", 0.2543, 0.2413, 0.0893], ["Si", 0.0061, 0.4955, 0.0913], ["Si", 0.2538, 0.7406, 0.0912], ["Si", 0.5042, 0.9976, 0.0905], ["Si", 0.7536, 0.2447, 0.0908], ["Si", 0.5049, 0.4974, 0.0899], ["Si", 0.7489, 0.7457, 0.0908], ["Si", 0.1295, 0.3691, 0.0446], ["Si", 0.38, 0.1133, 0.0409], ["Si", 0.1317, 0.8646, 0.0448], ["Si", 0.3773, 0.6181, 0.0425], ["Si", 0.6284, 0.3677, 0.0441], ["Si", 0.8857, 0.1239, 0.0455], ["Si", 0.6234, 0.869, 0.0435], ["Si", 0.8744, 0.6154, 0.0471], ["Si", 0.9863, 0.2698, 0.995], ["Si", 0.2948, 0.9417, 0.9995], ["Si", 0.9758, 0.7611, 0.0028], ["Si", 0.2758, 0.466, 0.9964], ["Si", 0.4838, 0.266, 0.9962], ["Si", 0.7769, 0.9769, 0.0031], ["Si", 0.4624, 0.7794, 0.9975], ["Si", 0.7746, 0.4727, 0.9985], ["Hf", 0.41, 0.0592, 0.8499], ["O", 0.3256, 0.6835, 0.6787], ["Hf", 0.7401, 0.3358, 0.8192], ["O", 0.7355, 0.5, 0.8631], ["Hf", 0.8699, 0.4512, 0.5541], ["O", 0.5439, 0.2239, 0.9469], ["O", 0.4931, 0.7359, 0.9447], ["O", 0.6238, 0.6409, 0.4726], ["N", 0.3093, 0.625, 0.7658], ["O", 0.7294, 0.0363, 0.5755], ["O", 0.3797, 0.7344, 0.5548], ["Hf", 0.1497, 0.6991, 0.7253], ["O", 0.0764, 0.1248, 0.6155], ["Hf", 0.4091, 0.305, 0.6322], ["N", 0.7611, 0.7393, 0.7918], ["O", 0.1701, 0.7561, 0.502], ["O", 0.7072, 0.5383, 0.5574], ["Mg", 0.6895, 0.5952, 0.7511], ["Hf", 0.8999, 0.8475, 0.7597], ["O", 0.0863, 0.376, 0.757], ["N", 0.8733, 0.8666, 0.9813], ["Hf", 0.8923, 0.695, 0.6499], ["O", 0.0501, 0.3415, 0.6667], ["N", 0.7272, 0.8214, 0.6527], ["Hf", 0.146, 0.0936, 0.9111], ["N", 0.8349, 0.2971, 0.6963], ["Hf", 0.41, 0.8056, 0.7522], ["O", 0.2068, 0.5292, 0.9537], ["O", 0.5211, 0.4829, 0.7875], ["O", 0.7038, 0.2292, 0.503], ["N", 0.5302, 0.227, 0.8568], ["N", 0.2287, 0.8632, 0.7567], ["O", 0.8054, 0.5865, 0.6962], ["N", 0.6321, 0.2468, 0.7697], ["O", 0.3635, 0.1243, 0.7851], ["N", 0.1253, 0.1096, 0.7202], ["N", 0.3759, 0.8934, 0.4813], ["O", 0.2803, 0.2776, 0.5053], ["O", 0.458, 0.5204, 0.5053], ["Hf", 0.553, 0.6504, 0.5481], ["O", 0.3036, 0.05, 0.5714], ["N", 0.0197, 0.9413, 0.8028], ["O", 0.1508, 0.6343, 0.5939], ["O", 0.5144, 0.7135, 0.8501], ["Hf", 0.8979, 0.8361, 0.9117], ["O", 0.8807, 0.2187, 0.7967], ["N", 0.3165, 0.3884, 0.84], ["N", 0.3755, 0.3625, 0.974], ["O", 0.3491, 0.3508, 0.7414], ["Hf", 0.9317, 0.4488, 0.722], ["O", 0.6059, 0.8239, 0.5435], ["O", 0.2534, 0.3329, 0.588], ["O", 0.9696, 0.9312, 0.5107], ["Hf", 0.1794, 0.037, 0.7784], ["O", 0.9956, 0.8075, 0.6922], ["N", 0.8805, 0.376, 0.9763], ["N", 0.0239, 0.6918, 0.7762], ["O", 0.0533, 0.5769, 0.6829], ["Hf", 0.105, 0.5935, 0.9045], ["O", 0.5439, 0.6209, 0.6158], ["O", 0.2697, 0.9289, 0.8491], ["Mg", 0.6447, 0.2944, 0.7025], ["O", 0.096, 0.1592, 0.8417], ["Hf", 0.0041, 0.7383, 0.5295], ["Hf", 0.4565, 0.3016, 0.7944], ["Hf", 0.2789, 0.7482, 0.6172], ["Hf", 0.3873, 0.5623, 0.8293], ["O", 0.6618, 0.1017, 0.701], ["O", 0.9048, 0.9973, 0.7199], ["N", 0.4708, 0.9163, 0.7009], ["Hf", 0.1295, 0.7896, 0.8248], ["Mg", 0.6318, 0.4523, 0.6116], ["N", 0.995, 0.7192, 0.8673], ["Hf", 0.1251, 0.4655, 0.6217], ["Mg", 0.4029, 0.8143, 0.8922], ["N", 0.2787, 0.4386, 0.665], ["O", 0.8001, 0.2237, 0.8769], ["O", 0.4474, 0.8601, 0.6166], ["Mg", 0.788, 0.8861, 0.548], ["O", 0.7656, 0.3056, 0.5945], ["O", 0.9184, 0.7826, 0.5871], ["N", 0.5396, 0.9675, 0.8837], ["Hf", 0.9158, 0.246, 0.6313], ["Hf", 0.3734, 0.0113, 0.6514], ["O", 0.0142, 0.3329, 0.5764], ["N", 0.5121, 0.3409, 0.5764], ["Hf", 0.6164, 0.188, 0.5614], ["Hf", 0.6516, 0.1143, 0.9049], ["Hf", 0.8128, 0.1443, 0.7396], ["O", 0.6983, 0.5497, 0.9602], ["O", 0.247, 0.6698, 0.8669], ["Hf", 0.4106, 0.3267, 0.9006], ["O", 0.7171, 0.0534, 0.9621], ["N", 0.0522, 0.213, 0.9473], ["Hf", 0.0528, 0.9988, 0.6694], ["O", 0.3193, 0.1793, 0.6714], ["O", 0.522, 0.0598, 0.5106], ["Mg", 0.5411, 0.0507, 0.7475], ["N", 0.9835, 0.5568, 0.5118], ["O", 0.0167, 0.7043, 0.9527], ["N", 0.5245, 0.1091, 0.6196], ["N", 0.1139, 0.1268, 0.4898], ["Hf", 0.5565, 0.7599, 0.6619], ["O", 0.5383, 0.6637, 0.7207], ["O", 0.2434, 0.9667, 0.9483], ["O", 0.4818, 0.4983, 0.8909], ["Hf", 0.4376, 0.9202, 0.5488], ["Hf", 0.1734, 0.1756, 0.5598], ["Mg", 0.1265, 0.3467, 0.8244], ["N", 0.8279, 0.4711, 0.7808], ["Hf", 0.6961, 0.0084, 0.6414], ["Hf", 0.1937, 0.292, 0.7086], ["O", 0.8664, 0.3802, 0.477], ["Hf", 0.3964, 0.5184, 0.7131], ["O", 0.0074, 0.978, 0.895], ["O", 0.7841, 0.9704, 0.8767], ["O", 0.5111, 0.9184, 0.7938], ["Hf", 0.8626, 0.6147, 0.8278], ["Mg", 0.9261, 0.3288, 0.9111], ["O", 0.8711, 0.0733, 0.6447], ["Hf", 0.9151, 0.069, 0.8392], ["O", 0.0267, 0.4499, 0.8728], ["O", 0.313, 0.1632, 0.8944], ["O", 0.922, 0.5314, 0.6114], ["O", 0.5355, 0.4037, 0.6718], ["Hf", 0.6202, 0.61, 0.9051], ["O", 0.7467, 0.7418, 0.8851], ["O", 0.8225, 0.7598, 0.4997], ["N", 0.2057, 0.9016, 0.6443], ["Hf", 0.6592, 0.8641, 0.8359], ["O", 0.7721, 0.9921, 0.7924], ["Mg", 0.3746, 0.3911, 0.5373]]}, "definitions": "The barrier for holes is the channel's valence edge less the insulator's, and that for electrons is the insulator's conduction edge less the channel's. By our own rule, the glass's valence edge passes over one filled level for every 20 anions, which in oxides usually puts it 0.2 to 0.7 eV under the highest, and with nitrogen can put it further. Its conduction edge passes over up to as many empty levels that are spread over fewer than ten atoms.", "run_times": ["r²SCAN and HSE06 on the channel's crystal in our DFT code (8 atoms): 26 s on 16 vCPUs (Intel Xeon).", "melt, quench and vibrations of the glass with PET-MAD, 6 runs (103 atoms): 2,665 to 5,043 s each on 4 vCPUs (AMD EPYC).", "r²SCAN relaxation of the glass in our DFT code, 6 runs (103 atoms): 160 to 564 s each on 16 vCPUs (AMD EPYC, Intel Xeon).", "levels of the glass in our DFT code, once with HSE06 and twice with dielectric-dependent PBE0, 6 runs (103 atoms): 505 to 885 s each on 16 vCPUs (AMD EPYC, Intel Xeon).", "melt and quench of the insulator on the channel with PET-MAD, 10 runs (220 atoms): 639 to 3,434 s each on 16 vCPUs (AMD EPYC, Intel Xeon).", "r²SCAN relaxation of the stack in our DFT code, 10 runs (220 atoms): 149 to 372 s each on 16 vCPUs (AMD EPYC, Intel Xeon)."]}